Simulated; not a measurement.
{"formula": "Y2Sc3Pd4Si6", "space_group": "Immm", "property": "relaxed structure and formation energy", "method": {"name": "r²SCAN", "program": "dft", "known_error": "On alloys and other crystals with few anions or none in our tests, it missed measured formation enthalpies by 0.05 eV per atom and volumes by 1.5% on average. Its competing phases and elements may have used any of our builds. Put on one zero, their energies agreed within 0.13 meV per atom in nine of ten, but about one magnetic run in fifty ended in another state."}, "notes": ["A learned potential took the relaxation's first steps, and DFT finished it. No distortion of lower symmetry was looked for, except any that an order of spins or orbitals brings, so the crystal may be unstable against one.", "The hull is built from a list of measured and predicted phases of these elements, in the same method. Most of those were relaxed by a learned potential and then loosely by DFT, which in a few left the potential's cell as it was.", "In our tests the cohesive energies of 22 transition metals missed by 0.4 eV per atom on average, and a compound carries its elements' errors in proportion.", "The states at the Fermi level are averaged over about 0.1 eV.", "A label such as Sc1 counts that element's sites, in the structure's order.", "Our list of phases has no other structure of this formula, so none was compared."], "structure": {"cell": {"a": 4.073, "b": 9.491, "c": 13.659}, "sites": [["Y", "4i", 0, 0, 0.2729], ["Sc", "2a", 0, 0, 0], ["Sc", "4h", 0, 0.1708, 0.5], ["Pd", "8l", 0, 0.2659, 0.1635], ["Si", "4j", 0.5, 0, 0.4153], ["Si", "8l", 0, 0.3743, 0.3576]], "relaxed_in": "r²SCAN", "before_relaxation": {"source": "a calculated one, made by putting other elements into a structure from the Materials Project or the Crystallography Open Database and relaxing it with the learned potential PET-OMat", "space_group": "Immm", "cell": {"a": 4.072, "b": 9.608, "c": 13.642}, "sites": [["Y", "4i", 0, 0, 0.2719], ["Sc", "2a", 0, 0, 0], ["Sc", "4h", 0, 0.1712, 0.5], ["Pd", "8l", 0, 0.2679, 0.1651], ["Si", "4j", 0.5, 0, 0.4152], ["Si", "8l", 0, 0.3747, 0.3585]]}}, "values": {"formation_energy_eV_per_atom": -0.963, "energy_above_hull_meV_per_atom": 40, "cohesive_energy_eV_per_atom": 5.28, "band_gap_eV": 0.0, "states_at_fermi_level_per_eV_per_atom": 0.29, "unenhanced_sommerfeld_coefficient_mJ_per_K2_per_mol_of_atoms": 0.67, "density_g_per_cm3": 5.7, "volume_Å3_per_atom": 17.6, "magnetic_order": "none", "dimensions_of_bonding": 3, "is_polar": false, "nearest_neighbours_Å": {"Si–Si": 2.31, "Pd–Si": 2.45, "Sc–Si": 2.74, "Y–Si": 2.82}, "neighbours": {"Y": "6 Si (2 at 2.82 and 4 at 2.96 Å), 6 Pd (2 at 2.93 and 4 at 3.14 Å) and 2 Sc at 3.50 Å", "Sc1": "8 Si at 3.06 Å and 4 Pd at 3.37 Å", "Sc2": "6 Si (2 at 2.74 and 4 at 2.85 Å), 4 Pd at 3.08 Å, 1 Sc at 3.24 Å and 2 Y at 3.50 Å", "Pd": "4 Si (2 at 2.45, 1 at 2.47 and 1 at 2.84 Å), 3 Y (1 at 2.93 and 2 at 3.14 Å), 3 Sc (2 at 3.08 and 1 at 3.37 Å) and 2 Pd at 3.13 Å", "Si1": "1 Si at 2.31 Å, 2 Pd at 2.47 Å, 2 Y at 2.82 Å and 4 Sc at 2.85 Å", "Si2": "1 Si at 2.39 Å, 3 Pd (2 at 2.45 and 1 at 2.84 Å), 3 Sc (1 at 2.74 and 2 at 3.06 Å) and 2 Y at 2.96 Å"}, "lowest_mixture_of_other_formulas": [{"formula": "Sc5Pd4Si6", "space_group": "Immm", "share_of_atoms": 0.6, "formation_energy_eV_per_atom": -0.992}, {"formula": "Y5Pd4Si6", "space_group": "Immm", "share_of_atoms": 0.4, "formation_energy_eV_per_atom": -1.019, "structure_is_by_analogy": true}], "energy_above_that_mixture_meV_per_atom": 40}, "notes_on_the_results": {"notes": ["The formation energy is relative to hcp Y (ferromagnetic in r²SCAN, unlike the real metal; the moments lower that metal by about 40 meV per Y atom), hcp Sc (ferromagnetic in r²SCAN, unlike the real metal; the moments lower that metal by about 40 meV per Sc atom), fcc Pd (ferromagnetic in r²SCAN, unlike the real metal; the moments lower that metal by about 10 meV per Pd atom) and diamond Si.", "No lower state came from starting with parallel spins."]}, "run_times": {"relaxation_and_ground_state": ["The learned potential PET-MAD, first guess at the structure, which DFT may not use (15 atoms): 10 s on 4 vCPUs (AMD EPYC).", "r²SCAN single point, 2 runs (15 atoms): 13 s (135 k-points, light settings) and 19 s (40 k-points, spin-polarised) on 4 vCPUs (AMD EPYC).", "r²SCAN single point, 3 runs (15 atoms): from 11 s (400 k-points) to 12 s (135 k-points, spin-polarised, light settings) on 16 vCPUs (AMD EPYC), summing to 34 s.", "r²SCAN relaxation (15 atoms, 135 k-points, 6 steps): 17 s on 16 vCPUs (AMD EPYC).", "r²SCAN single point with band energies (15 atoms, 225 k-points, bands at 160 k-points): 19 s on 16 vCPUs (AMD EPYC).", "Together these used 21 vCPU-minutes."]}}